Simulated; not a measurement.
{"formula": "Co3Sb5As", "space_group": "P2/m", "property": "orbital make-up of the electronic states", "method": {"name": "r²SCAN, with Löwdin's projections of the states", "program": "our DFT code", "known_error": "In our tests on 61 crystals, our DFT code and VASP agreed within 0.05 eV on a centre and 1 point on a share nine times in ten, but another choice of orbitals often changes a share by 10 to 60% of itself, and typically moves a centre by 0.1 eV, or by 0.3 for an early metal's d and 0.7 for a metal's p."}, "notes": ["Our DFT code projects the states on free atoms' orbitals, made orthogonal by Löwdin's method, and our own script averages over energy, so counts and shares are approximate.", "A shell's centre is the mean energy of the middle 80% of its filled states, over all its element's atoms, and its marks are the means around their 10% and 90% points. Its count includes its share of the bonds, so a formally empty shell has one too.", "Energies are from the Fermi level, and states are counted down to −12 eV, or −17 for Sb 5s, Sb 5p, As 4s and As 4p. A shell may have gaps between its marks, so its centre is a mean and needn't be a level. Weight in a distant band can pull a mark far out, and the centre too.", "Densities of states are of both spins, and are converged to about 5%, except beside narrow peaks and in dips. Those at the Fermi level are averaged over about 0.1 eV, so beside a steep edge they take in its tail.", "The rest of the states lies in shells that aren't named, such as most elements' outer s, or in no orbital, as between the atoms. Most metals' empty p shells aren't projected on, so their neighbours' counts and shares take in part of that weight.", "These states are calculated without spin–orbit coupling, which would split Sb 5p.", "The remaining notes are on the crystal's structure and ground state.", "r²SCAN puts the magnetic metals Cr, Fe and Co too low in energy beside many of their compounds, so one that has been made can seem unstable, most of all where that element is among its competing phases."], "structure": {"cell": {"a": 6.304, "b": 3.357, "c": 16.445, "beta": 90.64}, "sites": [["Co", "1a", 0, 0, 0], ["Co", "1h", 0.5, 0.5, 0.5], ["Co", "2m", 0.0101, 0, 0.6756], ["Co", "2n", 0.4874, 0.5, 0.831], ["Sb", "2m", 0.3549, 0, 0.933], ["Sb", "2m", 0.3572, 0, 0.265], ["Sb", "2m", 0.3582, 0, 0.6012], ["Sb", "2n", 0.1362, 0.5, 0.1045], ["Sb", "2n", 0.1386, 0.5, 0.4306], ["As", "2n", 0.1402, 0.5, 0.7669]], "relaxed_in": "r²SCAN", "starting_structure": "a calculated one from the Alexandria database"}, "values": {"filled_shells": {"Co 3d": {"electrons_per_atom": 8.0, "centre_eV": -1.66, "lower_mark_eV": -3.3, "upper_mark_eV": -0.6}, "Sb 5s": {"electrons_per_atom": 1.7, "centre_eV": -9.37, "lower_mark_eV": -11.8, "upper_mark_eV": -4.8}, "Sb 5p": {"electrons_per_atom": 3.3, "centre_eV": -3.32, "lower_mark_eV": -7.5, "upper_mark_eV": -0.9}, "As 4s": {"electrons_per_atom": 1.7, "centre_eV": -10.91, "lower_mark_eV": -12.6, "upper_mark_eV": -6.7}, "As 4p": {"electrons_per_atom": 3.5, "centre_eV": -3.24, "lower_mark_eV": -6.4, "upper_mark_eV": -1.1}}, "states_at_the_fermi_level_per_eV_per_atom": 0.29, "mean_states_per_eV_per_atom_in_ranges_from_the_fermi_level": {"−1.5 to 0 eV": 1.12, "−0.3 to 0 eV": 0.39, "0 to 0.3 eV": 0.23, "0 to 1.5 eV": 0.38}, "shares_at_the_fermi_level_percent": {"Co 3d": 54, "Sb 5p": 33, "As 4p": 6, "Sb 5s": 3, "As 4s": 1, "the rest": 3}, "states_at_the_fermi_level_per_eV_per_atom_of_its_element": {"Co 3d": 0.46, "Sb 5s": 0.016, "Sb 5p": 0.17, "As 4s": 0.015, "As 4p": 0.15}}, "ground_state": {"method": "r²SCAN", "program": "our DFT code", "energy_above_hull_meV_per_atom": 67, "magnetic_order": "none"}, "notes_on_the_results": {"notes": ["Within 1.5 eV of the Fermi level the density of states, per eV and atom and averaged over about 0.1 eV, is highest (2.12) at −1.40 eV. It stays above half of that from −2.73 to −1.12 eV, which reaches beyond those 1.5 eV. Within 1.5 eV of the Fermi level it is lowest (0.20) at +0.40 eV."]}, "run_times": {"this_property": ["Our DFT code, r²SCAN single point with density of states (18 atoms, 198 k-points, 880-point k-mesh for the density of states): 3.0 min on 16 vCPUs (Intel Xeon)."]}}